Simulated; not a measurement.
{"formula": "C12H12N2O8S", "space_group": "P-1", "property": "effective masses", "method": {"name": "r²SCAN+rVV10 without spin–orbit coupling or phonons, as the bare bands' conductivity masses, averaged over each edge's carriers at 300 K", "program": "The DFT code and BoltzTraP2 26.3.1"}, "notes": ["A carrier's mass is the harmonic mean over directions.", "The distance to the next band is the least at one k-point, among the states within 0.1 eV of the edge.", "A density-of-states mass gives the effective density of states at 300 K, and can lie under the conductivity mass where a band isn't parabolic.", "Values are capped at 50 mₑ. A heavier mass is only rough, and the interpolation's noise can make it far too light.", "Coordinates of k are in the reciprocal axes of the conventional cell.", "The remaining notes are on the crystal's structure and ground state.", "In a crystal of molecules, the gap in r²SCAN+rVV10 was typically 35 to 45% narrower than by G₀W₀ in our tests."], "structure": {"cell": {"a": 6.814, "b": 8.312, "c": 12.042, "alpha": 100.61, "beta": 94.32, "gamma": 103.01}, "sites": [["C", "2i", 0.0628, 0.2106, 0.0186], ["C", "2i", 0.0905, 0.4592, 0.1601], ["C", "2i", 0.0944, 0.0705, 0.3528], ["C", "2i", 0.1113, 0.5455, 0.874], ["C", "2i", 0.1157, 0.2427, 0.3871], ["C", "2i", 0.1776, 0.3349, 0.1065], ["C", "2i", 0.1878, 0.9882, 0.4225], ["C", "2i", 0.1988, 0.4054, 0.8207], ["C", "2i", 0.2217, 0.6766, 0.9595], ["C", "2i", 0.2343, 0.3311, 0.4885], ["C", "2i", 0.2608, 0.5169, 0.5235], ["C", "2i", 0.3258, 0.243, 0.555], ["H", "2i", 0.0011, 0, 0.275], ["H", "2i", 0.039, 0.31, 0.3361], ["H", "2i", 0.1243, 0.1151, 0.9689], ["H", "2i", 0.1757, 0.5616, 0.2278], ["H", "2i", 0.1749, 0.8534, 0.4039], ["H", "2i", 0.2245, 0.8948, 0.0721], ["H", "2i", 0.3325, 0.3332, 0.1312], ["H", "2i", 0.3541, 0.0092, 0.5772], ["H", "2i", 0.3798, 0.6914, 0.9889], ["H", "2i", 0.3711, 0.7077, 0.6466], ["H", "2i", 0.42, 0.3001, 0.6347], ["H", "2i", 0.4363, 0.3143, 0.8281], ["O", "2i", 0.0993, 0.2901, 0.7465], ["O", "2i", 0.2074, 0.6, 0.4587], ["O", "2i", 0.2693, 0.9875, 0.8455], ["O", "2i", 0.3494, 0.5792, 0.6287], ["O", "2i", 0.3861, 0.4181, 0.8642], ["O", "2i", 0.3885, 0.0555, 0.1474], ["O", "2i", 0.4077, 0.8992, 0.6706], ["O", "2i", 0.4602, 0.8186, 0.2191], ["N", "2i", 0.1317, 0.792, 0.0111], ["N", "2i", 0.2982, 0.076, 0.521], ["S", "2i", 0.4543, 0.0029, 0.7905]], "relaxed_in": "r²SCAN+rVV10", "starting_structure": "a measured one from the Crystallography Open Database"}, "values": {"electron_mass_mₑ": 5.5, "electron_masses_by_direction_mₑ": {"at 10° from the normal to the ab plane": 3.1, "at 8° from b": 4.6, "normal to the bc plane": "over 50"}, "electron_density_of_states_mass_mₑ": 7.0, "effective_density_of_conduction_states_at_300_K_per_cm3": 4.7e+20, "conduction_bottom_at": "zone-boundary point k = (0.5, 0, 0)", "distance_to_the_next_conduction_band_eV": 0.11, "hole_mass_mₑ": "over 50", "hole_masses_by_direction_mₑ": {"at 7° from c": 48, "at 11° from a": "over 50", "at 2° from the normal to the ac plane": "over 50"}, "hole_density_of_states_mass_mₑ": 17, "effective_density_of_valence_states_at_300_K_per_cm3": 1.7e+21, "valence_top_at": "zone-boundary point k = (0.5, −0.5, 0)", "distance_to_the_next_valence_band_eV": 0.07}, "ground_state": {"method": "r²SCAN+rVV10", "program": "dft", "energy_above_hull_meV_per_atom": 184, "magnetic_order": "none"}, "notes_on_the_results": {"notes": ["Electrons, whose edge lies at the zone-boundary point k = (0.5, 0, 0): 3.07 mₑ at 10° from the normal to the ab plane, 4.61 at 8° from b and 210 normal to the bc plane, with a harmonic mean of 5.48. Their density-of-states mass, with all bands and valleys, is 7.01 mₑ. At the edge's own wavevector, the next band lies 0.30 eV higher. Among the states within 0.1 eV of the edge, that vertical distance falls to about 0.11 eV.", "The valence band comes within 0.02 eV of its top at the zone-boundary point k = (0.5, 0, 0) too.", "Holes, whose edge lies at the zone-boundary point k = (0.5, −0.5, 0): 47.9 mₑ at 7° from c, 79 at 11° from a and 770 at 2° from the normal to the ac plane, with a harmonic mean of 86. Their band comes within 0.02 eV of that edge at the zone-boundary point k = (0.5, 0, 0), where the gap counts as direct. Their density-of-states mass, with all bands and valleys, is 16.8 mₑ. At the edge's own wavevector, the next band lies 0.11 eV lower. Among the states within 0.1 eV of the edge, that vertical distance falls to about 0.07 eV.", "The remaining notes are on the crystal's structure and ground state.", "Its volume ends 6% smaller than in the measured structure from which it began. The calculation leaves out thermal and zero-point expansion."], "on_the_method": {"known_error": "We have no test on crystals of molecules or on bands as narrow as its electrons' and holes', whose masses depend strongly on the functional, and whose real carriers often hop as small polarons."}}, "run_times": {"this_property": ["r²SCAN+rVV10 single point with band energies, 5 runs (70 atoms, 18 k-points): from 11 s (bands at 1 k-point) to 53 s (bands at 320 k-points) on 16 vCPUs, summing to 3.0 min.", "BoltzTraP2, band interpolation and Boltzmann transport (70 atoms, 10 bands, 310 irreducible k-points): 4 s on 4 vCPUs (Intel Xeon).", "Together these used 49 vCPU-minutes."]}}